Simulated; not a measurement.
{"formula": "Sn3(BF4)F5", "space_group": "P2_1/c", "property": "spin–orbit splittings at the band edges", "method": {"name": "r²SCAN with spin–orbit coupling", "program": "dft", "known_error": "In our tests on 11 semiconductors with no atom heavier than tellurium, r²SCAN's split-off energies were typically 5% under the measured ones (in Carrier and Wei, arXiv:cond-mat/0403409), while its gaps are usually too narrow, and its spin splittings have had only one test against measurement (Sakano et al., arXiv:1205.3005)."}, "notes": ["The bands, and so the gap, were made self-consistent with spin–orbit coupling, with no atom moved.", "The crystal has an inversion, which with time reversal keeps every level twofold, so no band's spins are split.", "Coordinates of k are in the reciprocal axes of the conventional cell.", "The remaining notes are on the crystal's structure and ground state.", "The gap of a halide in r²SCAN+rVV10 is typically 25 to 35% too narrow, by our tests."], "caution": "The crystal's structure or ground state is in some doubt; see the notes after the results.", "structure": {"cell": {"a": 9.929, "b": 7.467, "c": 10.668, "beta": 98.03}, "sites": [["Sn", "4e", 0.0555, 0.1576, 0.1805], ["Sn", "4e", 0.2132, 0.6371, 0.0604], ["Sn", "4e", 0.3228, 0.1094, 0.9415], ["B", "4e", 0.4154, 0.5936, 0.8038], ["F", "4e", 0.0489, 0.6115, 0.9066], ["F", "4e", 0.0699, 0.7317, 0.1732], ["F", "4e", 0.18, 0.1249, 0.773], ["F", "4e", 0.1708, 0.5895, 0.4753], ["F", "4e", 0.1872, 0.2742, 0.0176], ["F", "4e", 0.3888, 0.0556, 0.3769], ["F", "4e", 0.3606, 0.5604, 0.6766], ["F", "4e", 0.3479, 0.7434, 0.8458], ["F", "4e", 0.4467, 0.1272, 0.6868]], "relaxed_in": "r²SCAN+rVV10", "starting_structure": "a measured one from the Crystallography Open Database"}, "values": {"r²SCAN_gap_without_the_coupling_eV": 4.7, "r²SCAN_gap_with_the_coupling_eV": 4.66, "valence_top_at": "near k = (0.5, 0.42, 0)", "conduction_bottom_at": "near k = (0.17, 0.33, −0.17)", "valence_spin_splitting_meV": 0, "valence_spin_splitting_coefficient_α_eV_Å": 0, "conduction_spin_splitting_meV": 0, "conduction_spin_splitting_coefficient_α_eV_Å": 0}, "ground_state": {"method": "r²SCAN+rVV10", "program": "dft", "energy_above_hull_meV_per_atom": 0, "magnetic_order": "none"}, "notes_on_the_results": {"notes": ["Without the coupling, neither edge is a threefold level that lies clear of the other bands, so no split-off energy is given.", "The remaining notes are on the crystal's structure and ground state.", "The crystal's relaxation moved far from the starting structure.", "Its volume ends 7% smaller and its cell's a ends 8% shorter than in the measured structure from which it began. The calculation leaves out thermal and zero-point expansion."]}, "run_times": {"this_property": ["r²SCAN single point, 2 runs (52 atoms): 13 s (18 k-points) and 22 s (54 k-points) on 16 vCPUs (AMD EPYC).", "r²SCAN single point with band energies, 3 runs (52 atoms, 18 k-points): from 28 s (bands at 34 k-points) to 41 s (bands at 60 k-points) on 16 vCPUs (AMD EPYC), summing to 1.8 min.", "r²SCAN+SOC single point with band energies (52 atoms, 18 k-points, with a search for the band edges over many further k-points): 69 s on 16 vCPUs (AMD EPYC).", "Together these used 57 vCPU-minutes."]}}